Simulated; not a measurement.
{"formula": "TiCu5", "space_group": "Cmmm", "property": "plasma frequency and Fermi velocity", "method": {"name": "r²SCAN", "program": "The DFT code and BoltzTraP2 26.3.1", "known_error": "In our tests on 28 metals, its plasma frequencies missed the measured ones by 13% in the median and were mostly too high, most of all in the magnets Fe and FeSn, at 1.7 and 2.6 times the measured."}, "notes": ["BoltzTraP2 interpolated the bands from 1156 irreducible k-points. The sums over the Fermi surface are at 300 K, without spin–orbit coupling. The plasma frequency is Drude's, unscreened. All electrons are taken to have one mean free path λ, which isn't calculated. Correlations that make electrons heavier are left out."], "structure": {"cell": {"a": 3.769, "b": 10.865, "c": 3.618}, "sites": [["Ti", "2a", 0, 0, 0], ["Cu", "2c", 0.5, 0, 0.5], ["Cu", "4i", 0, 0.3314, 0], ["Cu", "4j", 0, 0.1703, 0.5]], "relaxed_in": "r²SCAN", "starting_structure": "a calculated one from the Alexandria database"}, "values": {"plasma_frequency_eV": 3.99, "rms_fermi_velocity_1e5_m_per_s": 3.22, "resistivity_times_mean_free_path_1e-16_ohm_m2": 11.1, "lowest_plasma_frequency_eV": 2.91, "highest_plasma_frequency_eV": 4.93, "resistivity_times_mean_free_path_along_best_axis_1e-16_ohm_m2": 7.38, "resistivity_times_mean_free_path_along_worst_axis_1e-16_ohm_m2": 19.0}, "ground_state": {"method": "r²SCAN", "program": "dft", "energy_above_hull_meV_per_atom": 92, "magnetic_order": "none"}, "notes_on_the_results": {"notes": ["The plasma frequency is 4.93 eV along a, 3.87 along c and 2.91 along b, with a root mean square of 3.99. On their own k-mesh, these sums have 0.73 states per eV and atom at the Fermi level.", "The resistivity times λ is 7.38 × 10⁻¹⁶ Ω m² along a, 12.0 along c and 19.0 along b, with a harmonic mean of 11.1.", "The remaining notes are on the crystal's structure and ground state.", "Another structure of this formula, one built by analogy with a form of ZrCu₅, in space group F-43m, lies 31 meV per atom below the crystal."]}, "run_times": {"this_property": ["r²SCAN single point with band energies, 3 runs (6 atoms, 576 k-points): from 26 s (bands at 170 k-points) to 39 s (bands at 320 k-points) on 4 vCPUs (Intel Xeon), summing to 1.7 min.", "r²SCAN single point with band energies, 2 runs (6 atoms, 576 k-points): 11 s (bands at 436 k-points) and 16 s (bands at 1,156 k-points) on 16 vCPUs (Intel Xeon).", "BoltzTraP2, band interpolation and Boltzmann transport, 3 runs (6 atoms, 6 bands): from 5 s (170 irreducible k-points) to 8 s (1,156 irreducible k-points) on 4 vCPUs (AMD EPYC), summing to 19 s.", "Together these used 15 vCPU-minutes."]}}